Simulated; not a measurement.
{"formula": "BaOsO4Br", "space_group": "C2/m", "property": "electric field gradients and quadrupole couplings", "method": {"name": "r²SCAN+rVV10", "program": "dft", "known_error": "These runs use the DFT code's usual PAW data, as the ground state did."}, "notes": ["The gradients are for atoms at rest. Vzz is the tensor's principal value of largest size. A coupling is the size of eQVzz/h, for the isotope's tabulated quadrupole moment Q (Stone, IAEA, INDC(NDS)-0833, 2021). A site's number counts its element's sites in the structure's order.", "Spin–orbit coupling is left out, which can move the gradients at and beside Os. In our tests it moved some heavy elements' by next to nothing, and Bi's in Bi₂Se₃ by over half.", "We haven't compared a gradient at Os with measurement, so the known error doesn't cover it.", "The gradients are those of the magnetic state, whose order, uneven filling of the orbitals or slight distortion can give a site a gradient or an asymmetry that the structure's symmetry forbids. Where it makes a site's atoms differ, the largest is given. An NQR line leaves out the hyperfine field of that order, which would split it.", "The gradient at Os depends on how its open d shell is filled, which spin–orbit coupling, left out here, can change. In our tests on four salts of Fe with nearly degenerate d orbitals, the splittings were mostly 1.6 to 3 times too large.", "The remaining notes are on the crystal's structure and ground state.", "r²SCAN+rVV10 can choose the wrong magnetic order, or give one to a crystal that really has none."], "caution": "Some of these results are doubtful; see the notes after them.", "values": {"sites": {"Ba": {"Vzz_1e21_V_per_m2": 4.47, "asymmetry": 0.83, "isotope": "137Ba", "quadrupole_coupling_size_MHz": 25.5, "highest_NQR_line_MHz": 14.1}, "Os": {"Vzz_1e21_V_per_m2": 21.3, "asymmetry": 0.15, "Vzz_axis": "at 72° to its shortest bond (to O)", "isotope": "189Os", "quadrupole_coupling_size_MHz": 443, "highest_NQR_line_MHz": 223}, "O1": {"Vzz_1e21_V_per_m2": 4.86, "asymmetry": 0.52, "isotope": "17O", "quadrupole_coupling_size_MHz": 3.01, "highest_NQR_line_MHz": 0.861}, "O2": {"Vzz_1e21_V_per_m2": 7.83, "asymmetry": 0.84, "isotope": "17O", "quadrupole_coupling_size_MHz": 4.84, "highest_NQR_line_MHz": 1.31}, "O3": {"Vzz_1e21_V_per_m2": -7.94, "asymmetry": 0.87, "isotope": "17O", "quadrupole_coupling_size_MHz": 4.91, "highest_NQR_line_MHz": 1.33}, "Br": {"Vzz_1e21_V_per_m2": 13.8, "asymmetry": 0.02, "isotope": "79Br", "quadrupole_coupling_size_MHz": 103, "highest_NQR_line_MHz": 51.5}}}, "structure": {"cell": {"a": 10.418, "b": 7.968, "c": 7.651, "beta": 101.11}, "sites": [["Ba", "4i", 0.2306, 0, 0.1491], ["Os", "4i", 0.3496, 0, 0.733], ["O", "4i", 0.2777, 0, 0.5105], ["O", "4i", 0.4846, 0, 0.2794], ["O", "8j", 0.1625, 0.3261, 0.1298], ["Br", "4i", 0.0576, 0, 0.7513]], "relaxed_in": "r²SCAN+rVV10", "starting_structure": "a calculated one from the Alexandria database"}, "ground_state": {"method": "r²SCAN+rVV10", "program": "dft", "energy_above_hull_meV_per_atom": 97, "magnetic_order": "antiferromagnetic"}, "notes_on_the_results": {"notes": ["By Löwdin's projections in the DFT code, Os's d orbitals hold 5.54 electrons, and dxy + dx²−y² − (dxz + dyz)/2 − dz² is +0.10, with z along the axis of Vzz. These counts move charge from anions to cations, so they compare only between sites with like neighbours, and to about 0.03 electron. A positive imbalance makes Vzz more positive, but uneven p orbitals, which aren't counted, often outweigh it.", "Where the asymmetry is near 1, Vzz's sign and axis say little.", "The remaining notes are on the crystal's structure and ground state.", "The crystal's relaxation moved far from the starting structure.", "In r²SCAN+rVV10, a gap as narrow as this crystal's is often half the real one, or less."]}, "run_times": {"this_property": ["r²SCAN+rVV10 single point with electric field gradients (28 atoms, 72 k-points, spin-polarised): 32 s on 16 vCPUs (Intel Xeon).", "r²SCAN+rVV10 single point (28 atoms, 72 k-points, spin-polarised): 84 s on 16 vCPUs (Intel Xeon).", "Together these used 31 vCPU-minutes."]}}